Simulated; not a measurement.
{"formula": "Ag3SF6", "space_group": "Cmc2_1", "property": "lattice thermal conductivity", "of": {"temperature_K": 600}, "method": {"name": "the phonons' Boltzmann equation by relaxation times, with three-phonon and isotope scattering but none by electrons, and wave-like tunnelling between branches, on forces from r²SCAN+rVV10", "program": "The DFT code and phono3py 4.13, with our own scripts for the force constants", "known_error": "In our tests near 300 K, some in PBEsol, crystals that were too anharmonic for this method or had imaginary modes came out at 0.3 to 4 times the measured value."}, "notes": ["The crystal is taken as perfectly ordered, and any mixing of its elements on one kind of site, as in a solid solution, would usually lower the conductivity, and greatly if their masses differ widely.", "An element's sites are numbered in the order in which the structure lists them.", "The supercells' electrons are smeared by 0.2 eV, which weakens any anomaly that comes from the Fermi surface.", "Wavevectors q are in the reciprocal axes of the conventional cell. After ≡ comes the shortest equivalent one.", "The remaining notes are on the crystal's structure and ground state.", "r²SCAN+rVV10 puts Cu's and Ag's filled d levels too high, so such a compound's gap is typically 1 to 2 eV too narrow, and can close."], "caution": "Some of these results are doubtful; see the notes after them.", "structure": {"cell": {"a": 8.287, "b": 16.751, "c": 4.164}, "sites": [["Ag", "4a", 0, 0.0611, 0], ["Ag", "8b", 0.2245, 0.0601, 0.4992], ["S", "4a", 0, 0.3066, 0.6882], ["F", "4a", 0, 0.2176, 0.5127], ["F", "4a", 0, 0.4003, 0.9349], ["F", "8b", 0.1384, 0.2782, 0.9155], ["F", "8b", 0.2466, 0.3752, 0.488]], "relaxed_in": "r²SCAN+rVV10", "starting_structure": "a calculated one from the Alexandria database"}, "values": {"conductivity_W_per_m_K": null}, "ground_state": {"method": "r²SCAN+rVV10", "program": "dft", "energy_above_hull_meV_per_atom": 135, "magnetic_order": "none"}, "notes_on_the_results": {"notes": ["The conductivity isn't settled, since the fitted force constants give imaginary phonons, among them one of 6i cm⁻¹ at the zone-boundary point q = (1, 0, 0) ≡ (0, 1, 0) (in the Brillouin zone of Cmc2_1), with 83% of its kinetic energy on Ag (76% on Ag2) and 17% on F, which may be the fit's error or a real instability.", "With the imaginary modes simply left out, phono3py gives 0.53 W/(m K) at 600 K, as a mean over directions, with principal values from 0.48 to 0.57. That is by relaxation times and tunnelling, and without four-phonon scattering. It may be far off, and counts as no value. In our test in DFT, five real crystals with modes of up to 110i cm⁻¹ came out at 0.3 to 1.9 times their measured conductivities.", "In r²SCAN+rVV10 the crystal has no gap, or one of under 0.1 eV. Heat that electrons carry, which is most of a good metal's, is left out, and so is their scattering of phonons. In our test, InAs, InSb and black phosphorus, whose calculated gaps are under 0.1 eV, came within 13% of their measured conductivities. Cu, TiC and θ-TaN came within 15% of the lattice's part in published calculations that have that scattering, but W was 4 times as high. Al was about 2 to 3.5 times as high as published even without it. TiN, HfN, TaC and NbC, which were checked for their high values, were 4 to 9 times as high as published lattice parts.", "Its harmonic spectrum, by frozen waves, leaves it unsettled whether any mode is imaginary. The lowest came out at 40i cm⁻¹ at q = (0, 2/3, 0)."]}, "run_times": {"this_property": ["Drawing of randomly displaced supercells: 2 s on 4 vCPUs (Intel Xeon).", "r²SCAN+rVV10 single point, 74 runs: from 19 s (60 atoms, 3×3×3 k-mesh) to 3.4 min (100 atoms, 40 k-points) on 16 vCPUs, summing to 93 min.", "phono3py, harmonic phonons, after a fit of force constants to given forces (20 atoms, 330 q-points): 1.7 min on 16 vCPUs (AMD EPYC).", "phono3py, phonon Boltzmann transport by relaxation times with three-phonon scattering, after a fit of force constants to given forces (20 atoms, 330 q-points): 3.3 min on 16 vCPUs (AMD EPYC).", "Together these used 26 vCPU-hours."]}}